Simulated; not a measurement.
{"series": "V in the voids of amorphous equal alloys of Ru", "what_changes": "the other metal", "about": "These values are gathered from the members' own records, and the series may have further members that aren't given here. A pair of members is compared in the methods that have both. The methods disagree on it if two put it in opposite orders, each by more than any stated margin, and it's otherwise too close to tell if one is within that margin. Signs are counted likewise. A percentage is null where the mean size is within the margin. Agreement between methods doesn't show that they're right.", "quantities": [{"quantity": "the mean solution energy of an extra atom that was put into a void, against its element, in eV", "methods_and_checks": ["Plane-wave PAW DFT, on paths that a learned potential proposed, in cells of 100 to 120 atoms that learned potentials quenched. The other methods are single points on them, and PBEsol's and RPBE's are scaled to their own volumes. This missed its check. In 16 scored cases in glasses of metals alone, the main method's mean barrier was on average 48% from the measured activation energy of diffusion (Hahn et al., 1987; Dörner and Mehrer, 1991; Sharma et al., 1994; Faupel et al., 2003; Rigoni et al., 2024), and too low in all, where our mark was 20%. So these single hops' barriers and rates shouldn't be taken for those of long-range diffusion. Changes between guests in one glass were off by a mean of 0.18 eV, or 65% of their measured size, and 8 of the 8 over 0.3 eV had the right sign. Ag's mean barrier in CuZr was 32% over a doubtful measurement that we had set aside beforehand. No solution energy was checked. Sites differ, so in nitrides and carbides a case's mean solution energy has a standard error of about 0.24 eV (34% of its typical size), and its mean barrier one of 0.23 eV (18%). In other hosts those are 0.16 eV (26%) and 0.18 eV (16%)."], "members": [{"member": "amorphous Ru₅₀Ti₅₀", "note": "5 of 6 places gave a value. In 2 of 6 places it took a host atom's site. Its record has doubts on 1 of 6 places.", "r²SCAN": 0.22, "PBEsol": 0.13, "RPBE": 0.17}, {"member": "amorphous Ru₅₀Zr₅₀", "note": "In 2 of 6 places it took a host atom's site. Its record has doubts on 1 of 6 places.", "r²SCAN": 0.19, "PBEsol": 0.19, "RPBE": 0.22}, {"member": "amorphous Ru₅₀Ta₅₀", "note": "In 1 of 6 places it took a host atom's site.", "r²SCAN": 0.21, "PBEsol": 0.22, "RPBE": 0.23}], "agreement": {"margin": 0.05, "all methods": {"on_each_member's_sign": {"agree": 3, "disagree": 0}, "on_each_pair's_order": {"agree": 0, "disagree": 0, "too_close_to_tell": 3}}, "PBEsol against r²SCAN": {"on_each_member's_sign": {"agree": 3, "disagree": 0}, "on_each_pair's_order": {"agree": 0, "disagree": 0, "too_close_to_tell": 3}, "mean_difference": -0.0267, "mean_absolute_difference_as_percent_of_the_mean_size": 16.1, "mean_absolute_difference_in_changes_between_members_as_percent_of_their_mean_size": null}, "RPBE against r²SCAN": {"on_each_member's_sign": {"agree": 3, "disagree": 0}, "on_each_pair's_order": {"agree": 0, "disagree": 0, "too_close_to_tell": 3}, "mean_difference": 0.0, "mean_absolute_difference_as_percent_of_the_mean_size": 16.1, "mean_absolute_difference_in_changes_between_members_as_percent_of_their_mean_size": null}}}, {"quantity": "the mean barrier of the lowest single hop that was found from where it came to rest, in eV", "methods_and_checks": ["Plane-wave PAW DFT, on paths that a learned potential proposed, in cells of 100 to 120 atoms that learned potentials quenched. The other methods are single points on them, and PBEsol's and RPBE's are scaled to their own volumes. This missed its check. In 16 scored cases in glasses of metals alone, the main method's mean barrier was on average 48% from the measured activation energy of diffusion (Hahn et al., 1987; Dörner and Mehrer, 1991; Sharma et al., 1994; Faupel et al., 2003; Rigoni et al., 2024), and too low in all, where our mark was 20%. So these single hops' barriers and rates shouldn't be taken for those of long-range diffusion. Changes between guests in one glass were off by a mean of 0.18 eV, or 65% of their measured size, and 8 of the 8 over 0.3 eV had the right sign. Ag's mean barrier in CuZr was 32% over a doubtful measurement that we had set aside beforehand. No solution energy was checked. Sites differ, so in nitrides and carbides a case's mean solution energy has a standard error of about 0.24 eV (34% of its typical size), and its mean barrier one of 0.23 eV (18%). In other hosts those are 0.16 eV (26%) and 0.18 eV (16%)."], "members": [{"member": "amorphous Ru₅₀Ti₅₀", "note": "5 of 6 places gave a value. In 2 of 6 places it took a host atom's site. Its record has doubts on 1 of 6 places.", "r²SCAN": 0.98, "PBEsol": 0.99, "RPBE": 0.96}, {"member": "amorphous Ru₅₀Zr₅₀", "note": "In 2 of 6 places it took a host atom's site. Its record has doubts on 1 of 6 places.", "r²SCAN": 1.18, "PBEsol": 1.21, "RPBE": 1.1}, {"member": "amorphous Ru₅₀Ta₅₀", "note": "In 1 of 6 places it took a host atom's site.", "r²SCAN": 1.24, "PBEsol": 1.19, "RPBE": 1.13}], "agreement": {"margin": 0.05, "all methods": {"on_each_member's_sign": {"agree": 3, "disagree": 0}, "on_each_pair's_order": {"agree": 2, "disagree": 0, "too_close_to_tell": 1}}, "PBEsol against r²SCAN": {"on_each_member's_sign": {"agree": 3, "disagree": 0}, "on_each_pair's_order": {"agree": 2, "disagree": 0, "too_close_to_tell": 1}, "mean_difference": -0.00333, "mean_absolute_difference_as_percent_of_the_mean_size": 2.6, "mean_absolute_difference_in_changes_between_members_as_percent_of_their_mean_size": 30.8}, "RPBE against r²SCAN": {"on_each_member's_sign": {"agree": 3, "disagree": 0}, "on_each_pair's_order": {"agree": 2, "disagree": 0, "too_close_to_tell": 1}, "mean_difference": -0.07, "mean_absolute_difference_as_percent_of_the_mean_size": 6.2, "mean_absolute_difference_in_changes_between_members_as_percent_of_their_mean_size": 34.6}}}, {"quantity": "the mean energy at that hop's top, against the guest's element, in eV", "methods_and_checks": ["Plane-wave PAW DFT, on paths that a learned potential proposed, in cells of 100 to 120 atoms that learned potentials quenched. The other methods are single points on them, and PBEsol's and RPBE's are scaled to their own volumes. This missed its check. In 16 scored cases in glasses of metals alone, the main method's mean barrier was on average 48% from the measured activation energy of diffusion (Hahn et al., 1987; Dörner and Mehrer, 1991; Sharma et al., 1994; Faupel et al., 2003; Rigoni et al., 2024), and too low in all, where our mark was 20%. So these single hops' barriers and rates shouldn't be taken for those of long-range diffusion. Changes between guests in one glass were off by a mean of 0.18 eV, or 65% of their measured size, and 8 of the 8 over 0.3 eV had the right sign. Ag's mean barrier in CuZr was 32% over a doubtful measurement that we had set aside beforehand. No solution energy was checked. Sites differ, so in nitrides and carbides a case's mean solution energy has a standard error of about 0.24 eV (34% of its typical size), and its mean barrier one of 0.23 eV (18%). In other hosts those are 0.16 eV (26%) and 0.18 eV (16%)."], "members": [{"member": "amorphous Ru₅₀Ti₅₀", "note": "5 of 6 places gave a value. In 2 of 6 places it took a host atom's site. Its record has doubts on 1 of 6 places.", "r²SCAN": 1.19, "PBEsol": 1.12, "RPBE": 1.12}, {"member": "amorphous Ru₅₀Zr₅₀", "note": "In 2 of 6 places it took a host atom's site. Its record has doubts on 1 of 6 places.", "r²SCAN": 1.37, "PBEsol": 1.41, "RPBE": 1.32}, {"member": "amorphous Ru₅₀Ta₅₀", "note": "In 1 of 6 places it took a host atom's site.", "r²SCAN": 1.44, "PBEsol": 1.42, "RPBE": 1.36}], "agreement": {"margin": 0.05, "all methods": {"on_each_member's_sign": {"agree": 3, "disagree": 0}, "on_each_pair's_order": {"agree": 2, "disagree": 0, "too_close_to_tell": 1}}, "PBEsol against r²SCAN": {"on_each_member's_sign": {"agree": 3, "disagree": 0}, "on_each_pair's_order": {"agree": 2, "disagree": 0, "too_close_to_tell": 1}, "mean_difference": -0.0167, "mean_absolute_difference_as_percent_of_the_mean_size": 3.2, "mean_absolute_difference_in_changes_between_members_as_percent_of_their_mean_size": 44.0}, "RPBE against r²SCAN": {"on_each_member's_sign": {"agree": 3, "disagree": 0}, "on_each_pair's_order": {"agree": 2, "disagree": 0, "too_close_to_tell": 1}, "mean_difference": -0.0667, "mean_absolute_difference_as_percent_of_the_mean_size": 5.0, "mean_absolute_difference_in_changes_between_members_as_percent_of_their_mean_size": 12.0}}}]}